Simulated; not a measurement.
{"formula": "Ca3Ag2Zn4", "space_group": "C2/m", "property": "orbital make-up of the electronic states", "method": {"name": "r²SCAN, with Löwdin's projections of the states", "program": "our DFT code", "known_error": "In our tests on 61 crystals, our DFT code and VASP agreed within 0.05 eV on a centre and 1 point on a share nine times in ten, but another choice of orbitals often changes a share by 10 to 60% of itself, and typically moves a centre by 0.1 eV, or by 0.3 for an early metal's d and 0.7 for a metal's p."}, "notes": ["Our DFT code projects the states on free atoms' orbitals, made orthogonal by Löwdin's method, and our own script averages over energy, so counts and shares are approximate.", "A shell's centre is the mean energy of the middle 80% of its filled states, over all its element's atoms, and its marks are the means around their 10% and 90% points. Its count includes its share of the bonds, so a formally empty shell has one too.", "In our tests against measurement (in arXiv:1505.05245 and arXiv:2007.11150), r²SCAN put the d states of Zn and Cd 1.6 to 3.2 eV too high.", "Energies are from the Fermi level, and states are counted down to −12 eV, or −17 for Zn 3d. A shell may have gaps between its marks, so its centre is a mean and needn't be a level. Weight in a distant band can pull a mark far out, and the centre too.", "Densities of states are of both spins, and are converged to about 5%, except beside narrow peaks and in dips. Those at the Fermi level are averaged over about 0.1 eV, so beside a steep edge they take in its tail.", "The empty d shell of Ca is projected on for the shares, and not for the counts.", "The d shell of Ca is wide enough to take in part of the neighbours' states, so its weight at the Fermi level can be too high."], "caution": "Some of these results are doubtful; see the notes after them.", "values": {"filled_shells": {"Ag 4d": {"electrons_per_atom": 9.9, "centre_eV": -5.1, "lower_mark_eV": -5.8, "upper_mark_eV": -4.6}, "Zn 3d": {"electrons_per_atom": 10.0, "centre_eV": -7.41, "lower_mark_eV": -7.7, "upper_mark_eV": -7.1}}, "states_at_the_fermi_level_per_eV_per_atom": 0.57, "mean_states_per_eV_per_atom_in_ranges_from_the_fermi_level": {"−1.5 to 0 eV": 0.4, "−0.3 to 0 eV": 0.53, "0 to 0.3 eV": 0.59, "0 to 1.5 eV": 0.52}, "shares_at_the_fermi_level_percent": {"Ca 3d": 37, "Ag 4d": 1, "the rest": 61}, "states_at_the_fermi_level_per_eV_per_atom_of_its_element": {"Ca 3d": 0.64, "Ag 4d": 0.03, "Zn 3d": 0.005}}, "structure": {"cell": {"a": 10.864, "b": 4.525, "c": 8.644, "beta": 109.66}, "sites": [["Ca", "2a", 0, 0, 0], ["Ca", "4i", 0.3301, 0, 0.3345], ["Ag", "4i", 0.3921, 0, 0.7266], ["Zn", "4i", 0.0492, 0, 0.3875], ["Zn", "4i", 0.2744, 0, 0.9491]], "relaxed_in": "r²SCAN", "starting_structure": "a calculated one from the Alexandria database"}, "ground_state": {"method": "r²SCAN", "program": "our DFT code", "energy_above_hull_meV_per_atom": 29, "magnetic_order": "none"}, "notes_on_the_results": {"notes": ["Within 1.5 eV of the Fermi level the density of states, per eV and atom and averaged over about 0.1 eV, is highest (0.60) at +0.15 eV. Within 1.5 eV of the Fermi level it is lowest (0.26) at −1.25 eV.", "The rest of the states lies in shells that aren't named, such as most elements' outer s, or in no orbital, as between the atoms. At the Fermi level it is so large that the named shells are a poor description. Most metals' empty p shells aren't projected on, so their neighbours' counts and shares take in part of that weight."]}, "run_times": {"this_property": ["Our DFT code, r²SCAN single point with density of states, 2 runs (9 atoms, 405 k-points, 2,048-point k-mesh for the density of states): 40 to 51 s each on 16 vCPUs (AMD EPYC).", "Of these, the runs added for the analysis of the shells (methods run: r²SCAN) used 11 vCPU-minutes.", "Of these, the runs added for the analysis of the Fermi level (methods run: r²SCAN) used 14 vCPU-minutes.", "A calculation may also rest on runs that weren't added for it."]}}